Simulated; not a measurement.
{"formula": "HfZrAu2Ga2", "space_group": "P-6m2", "property": "orbital make-up of the electronic states", "method": {"name": "r²SCAN, with Löwdin's projections of the states", "program": "our DFT code", "known_error": "In our tests on 61 crystals, our DFT code and VASP agreed within 0.05 eV on a centre and 1 point on a share nine times in ten, but another choice of orbitals often changes a share by 10 to 60% of itself, and typically moves a centre by 0.1 eV, or by 0.3 for an early metal's d and 0.7 for a metal's p."}, "notes": ["Our DFT code projects the states on free atoms' orbitals, made orthogonal by Löwdin's method, and our own script averages over energy, so counts and shares are approximate.", "A shell's centre is the mean energy of the middle 80% of its filled states, over all its element's atoms, and its marks are the means around their 10% and 90% points. Its count includes its share of the bonds, so a formally empty shell has one too.", "Energies are from the Fermi level, and states are counted down to −12 eV, or −17 for Hf 5d, Zr 4d, Ga 4s and Ga 4p. A shell may have gaps between its marks, so its centre is a mean and needn't be a level. Weight in a distant band can pull a mark far out, and the centre too.", "Densities of states are of both spins, and are converged to about 5%, except beside narrow peaks and in dips. Those at the Fermi level are averaged over about 0.1 eV, so beside a steep edge they take in its tail.", "The rest of the states lies in shells that aren't named, such as most elements' outer s, or in no orbital, as between the atoms. Most metals' empty p shells aren't projected on, so their neighbours' counts and shares take in part of that weight.", "These states are calculated without spin–orbit coupling, which would split Au 5d and Hf 5d."], "values": {"filled_shells": {"Hf 5d": {"electrons_per_atom": 3.0, "centre_eV": -2.95, "lower_mark_eV": -7.1, "upper_mark_eV": -0.7}, "Zr 4d": {"electrons_per_atom": 3.1, "centre_eV": -2.44, "lower_mark_eV": -6.7, "upper_mark_eV": -0.7}, "Au 5d": {"electrons_per_atom": 9.4, "centre_eV": -5.83, "lower_mark_eV": -6.8, "upper_mark_eV": -4.1}, "Ga 4s": {"electrons_per_atom": 1.2, "centre_eV": -7.33, "lower_mark_eV": -9.6, "upper_mark_eV": -2.9}, "Ga 4p": {"electrons_per_atom": 2.6, "centre_eV": -3.4, "lower_mark_eV": -7.2, "upper_mark_eV": -1.1}}, "states_at_the_fermi_level_per_eV_per_atom": 0.29, "mean_states_per_eV_per_atom_in_ranges_from_the_fermi_level": {"−1.5 to 0 eV": 0.45, "−0.3 to 0 eV": 0.11, "0 to 0.3 eV": 0.42, "0 to 1.5 eV": 0.61}, "shares_at_the_fermi_level_percent": {"Zr 4d": 40, "Hf 5d": 36, "Ga 4p": 11, "Au 5d": 10, "Ga 4s": 1, "the rest": 3}, "states_at_the_fermi_level_per_eV_per_atom_of_its_element": {"Hf 5d": 0.63, "Zr 4d": 0.7, "Au 5d": 0.084, "Ga 4s": 0.006, "Ga 4p": 0.092}}, "structure": {"cell": {"a": 4.322, "c": 6.802}, "sites": [["Hf", "1a", 0, 0, 0], ["Zr", "1b", 0, 0, 0.5], ["Au", "2h", "1/3", "2/3", 0.2085], ["Ga", "2i", "2/3", "1/3", 0.2898]], "relaxed_in": "r²SCAN", "starting_structure": "a calculated one, made by putting other elements into a structure from the Materials Project or the Crystallography Open Database and relaxing it with the learned potential PET-OMat"}, "ground_state": {"method": "r²SCAN", "program": "our DFT code", "energy_above_hull_meV_per_atom": 0, "magnetic_order": "none"}, "notes_on_the_results": {"notes": ["Within 1.5 eV of the Fermi level the density of states, per eV and atom and averaged over about 0.1 eV, is highest (1.21) at +1.40 eV. Within 1.5 eV of the Fermi level it is lowest (0.073) at −0.20 eV."]}, "run_times": {"this_property": ["Our DFT code, r²SCAN single point with density of states (6 atoms, 500 k-points, 3,240-point k-mesh for the density of states): 57 s on 4 vCPUs (AMD EPYC)."]}}